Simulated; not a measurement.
{"material": "Ir(001) on ReB₂(10−10) (rhenium diboride structure)", "family": "metal films on borides", "design": {"metal": "Ir(001)", "substrate": "ReB2(10-10)"}, "interface": "Ir(001) on ReB₂(10−10) (rhenium diboride structure)", "metal_structure": "fcc", "model": "A clean film on a clean face, at 0 K. It is strained to a common cell with at least six of its atoms to a layer, and never to a smaller one or a multiple of that, even where the two lattices match, so it usually meets the face at many different sites. The work of adhesion is the work to part them, or twice the metal's surface energy if that is less. The contact angle follows from it by the Young–Dupré equation.", "method": "r²SCAN+rVV10 with PAW at 450 eV, in the DFT code. The learned potential PET-MAD searched for the face's reconstruction and the film's placing, and DFT relaxed the lowest that it found, with the ceramic's lower half held and the film's outer layers rigid. There is no dipole correction. Each material's crystal and surface energy, and an insulator's band edges, were calculated once beforehand, and aren't among this design's timed runs.", "check_against_measurements": {"summary": "The work of adhesion was compared with published wetting, mostly read at second hand (Samsonov 1973, Passerone 2006 and 2007, and others). Nearly all is of liquid drops, whose works were divided by 0.78, the median ratio of the liquids' measured tensions to the calculated surface energies. On 18 pairs, changes were 1.21 J/m² off, against 1.36 for predicting none. All 18 were calculated to wet fully, though 13 were measured at over 90°, perhaps on oxidised faces. Each value is then twice the metal's surface energy, whatever the substrate. With one disputed pair, Cu on TiB₂, the method is no better than predicting no change. The height is unchecked. Those pairs are all on TiB₂, ZrB₂ and HfB₂, so the other borides are unchecked, as are films of Sb, Bi and compounds.", "properties": {"work of adhesion": {"bar": "missed, with an error in a change of 1.21 J/m² where at most 0.45 was allowed, and 55% of signs right where 80% were needed", "least_change_taken_as_resolved": "1.3 J/m²"}}}, "work_of_adhesion_J_per_m2": 5.83, "work_to_part_J_per_m2": 5.83, "work_to_part_before_sides_relax_J_per_m2": 6.43, "work_to_part_by_PET_MAD_J_per_m2": 4.85, "contact_angle_degrees": 50, "metal_surface_energy_J_per_m2": 3.55, "ceramic_surface_energy_mean_of_both_faces_J_per_m2": 3.74, "first_layer_above_highest_ceramic_atom_angstrom": 1.88, "first_layer_to_nearest_ceramic_atom": {"Ir–Re": {"least_angstrom": 2.55, "mean_angstrom": 2.79}, "Ir–B": {"least_angstrom": 2.08, "mean_angstrom": 2.39}}, "in_the_top_angstrom_of_a_cell_of_the_bare_face": "2 Re and 4 B", "area_angstrom2": 64.8, "film_principal_strains": [0.0205, -0.04], "angle_as_laid_between_film_shortest_in_plane_bond_and_face_shortest_repeat_degrees": 17.8, "k_mesh": [4, 3, 1], "crystals": ["ReB₂ is indexed in P63/mmc, with a = 2.897 Å, c = 7.457 Å, as DFT relaxed it. It started from the Crystallography Open Database's entry 2310090, which PET-MAD relaxed first."], "structure_relaxed_by_PET_MAD": {"cell_angstrom": [[2.897, 7.457, 0.0], [-8.692, 0.0, 0.0], [0.0, 0.0, 27.005]], "elements": ["Re", "Re", "Re", "B", "B", "B", "B", "B", "B", "Re", "Re", "Re", "B", "B", "B", "B", "B", "B", "Re", "Re", "Re", "B", "B", "B", "B", "B", "B", "Re", "Re", "Re", "B", "B", "B", "B", "B", "B", "Re", "Re", "Re", "B", "B", "B", "B", "B", "B", "Re", "Re", "Re", "B", "B", "B", "B", "B", "B", "Re", "Re", "Re", "B", "B", "B", "B", "B", "B", "Re", "Re", "Re", "B", "B", "B", "B", "B", "B", "Ir", "Ir", "Ir", "Ir", "Ir", "Ir", "Ir", "Ir", "Ir", "Ir", "Ir", "Ir", "Ir", "Ir", "Ir", "Ir", "Ir", "Ir", "Ir", "Ir", "Ir", "Ir", "Ir", "Ir", "Ir", "Ir", "Ir", "Ir", "Ir", "Ir", "Ir", "Ir", "Ir", "Ir", "Ir", "Ir"], "positions_angstrom": [[-5.793, 1.864, 5.502], [-2.896, 1.864, 5.502], [0.001, 1.864, 5.502], [-5.793, 4.072, 5.5], [-2.896, 4.072, 5.5], [0.002, 4.072, 5.5], [-5.793, 7.113, 5.502], [-2.896, 7.113, 5.502], [0.001, 7.113, 5.502], [-4.345, 5.592, 6.213], [-1.448, 5.592, 6.213], [1.45, 5.592, 6.213], [-4.345, 3.374, 6.113], [-1.447, 3.374, 6.113], [-7.242, 3.374, 6.113], [-4.345, 0.354, 6.113], [-1.447, 0.354, 6.113], [-7.242, 0.354, 6.113], [-4.346, 1.864, 7.865], [-1.448, 1.864, 7.865], [-7.243, 1.864, 7.865], [-4.346, 4.079, 7.872], [-1.448, 4.079, 7.872], [1.449, 4.079, 7.872], [-4.346, 7.106, 7.872], [-1.448, 7.106, 7.872], [1.449, 7.106, 7.872], [-5.794, 5.593, 8.704], [-2.897, 5.593, 8.704], [-0.0, 5.593, 8.704], [-5.794, 3.37, 8.704], [-2.897, 3.37, 8.704], [0.0, 3.37, 8.704], [-5.794, 0.358, 8.704], [-2.897, 0.358, 8.704], [0.0, 0.358, 8.704], [-5.792, 1.863, 10.404], [-2.893, 1.861, 10.4], [0.0, 1.864, 10.398], [-5.786, 4.083, 10.382], [-2.9, 4.081, 10.383], [0.006, 4.083, 10.381], [-5.79, 7.104, 10.383], [-2.902, 7.102, 10.382], [-0.006, 7.101, 10.38], [-4.343, 5.591, 11.228], [-1.457, 5.588, 11.208], [1.459, 5.592, 11.207], [-4.346, 3.364, 11.235], [-1.447, 3.366, 11.212], [-7.232, 3.371, 11.227], [-4.355, 0.356, 11.23], [-1.451, 0.36, 11.209], [-7.241, 0.364, 11.233], [-4.352, 1.846, 12.916], [-1.452, 1.857, 12.902], [-7.228, 1.878, 12.91], [-4.339, 4.073, 12.907], [-1.42, 4.08, 12.875], [1.491, 4.093, 12.903], [-4.347, 7.116, 12.902], [-1.486, 7.089, 12.903], [1.417, 7.098, 12.87], [-5.801, 5.645, 13.688], [-2.886, 5.542, 13.698], [0.002, 5.582, 13.617], [-5.752, 3.379, 13.818], [-2.889, 3.355, 13.694], [0.032, 3.375, 13.674], [-5.833, 0.356, 13.824], [-2.929, 0.336, 13.679], [-0.007, 0.372, 13.678], [0.58, 11.031, 15.705], [3.19, 10.203, 15.654], [-2.884, 9.342, 15.39], [-0.24, 8.517, 15.62], [2.362, 7.672, 15.699], [-3.788, 6.857, 15.768], [-1.241, 6.02, 15.829], [4.186, 12.689, 15.837], [-1.963, 11.84, 15.766], [-0.148, 12.659, 17.676], [2.436, 11.82, 17.679], [5.009, 10.969, 17.618], [-1.108, 10.18, 17.656], [1.472, 9.353, 17.602], [4.055, 8.532, 17.65], [-2.064, 7.746, 17.614], [0.505, 6.893, 17.675], [3.096, 6.054, 17.678], [0.668, 11.014, 19.588], [3.244, 10.186, 19.588], [-2.873, 9.357, 19.588], [-0.297, 8.529, 19.588], [2.278, 7.7, 19.588], [-3.838, 6.872, 19.588], [-1.263, 6.043, 19.588], [4.209, 12.672, 19.588], [-1.907, 11.843, 19.588], [-0.136, 12.672, 21.505], [2.439, 11.843, 21.505], [5.014, 11.014, 21.505], [-1.102, 10.186, 21.505], [1.473, 9.357, 21.505], [4.048, 8.529, 21.505], [-2.068, 7.7, 21.505], [0.507, 6.872, 21.505], [3.083, 6.043, 21.505]]}, "structure_relaxed_by_DFT": {"cell_angstrom": [[2.897, 7.457, 0.0], [-8.692, 0.0, 0.0], [0.0, 0.0, 27.005]], "elements": ["Re", "Re", "Re", "B", "B", "B", "B", "B", "B", "Re", "Re", "Re", "B", "B", "B", "B", "B", "B", "Re", "Re", "Re", "B", "B", "B", "B", "B", "B", "Re", "Re", "Re", "B", "B", "B", "B", "B", "B", "Re", "Re", "Re", "B", "B", "B", "B", "B", "B", "Re", "Re", "Re", "B", "B", "B", "B", "B", "B", "Re", "Re", "Re", "B", "B", "B", "B", "B", "B", "Re", "Re", "Re", "B", "B", "B", "B", "B", "B", "Ir", "Ir", "Ir", "Ir", "Ir", "Ir", "Ir", "Ir", "Ir", "Ir", "Ir", "Ir", "Ir", "Ir", "Ir", "Ir", "Ir", "Ir", "Ir", "Ir", "Ir", "Ir", "Ir", "Ir", "Ir", "Ir", "Ir", "Ir", "Ir", "Ir", "Ir", "Ir", "Ir", "Ir", "Ir", "Ir"], "positions_angstrom": [[-5.793, 1.864, 5.502], [-2.896, 1.864, 5.502], [0.001, 1.864, 5.502], [-5.793, 4.072, 5.5], [-2.896, 4.072, 5.5], [0.002, 4.072, 5.5], [-5.793, 7.113, 5.502], [-2.896, 7.113, 5.502], [0.001, 7.113, 5.502], [-4.345, 5.592, 6.213], [-1.448, 5.592, 6.213], [1.45, 5.592, 6.213], [-4.345, 3.374, 6.113], [-1.447, 3.374, 6.113], [-7.242, 3.374, 6.113], [-4.345, 0.354, 6.113], [-1.447, 0.354, 6.113], [-7.242, 0.354, 6.113], [-4.346, 1.864, 7.865], [-1.448, 1.864, 7.865], [-7.243, 1.864, 7.865], [-4.346, 4.079, 7.872], [-1.448, 4.079, 7.872], [1.449, 4.079, 7.872], [-4.346, 7.106, 7.872], [-1.448, 7.106, 7.872], [1.449, 7.106, 7.872], [-5.794, 5.593, 8.704], [-2.897, 5.593, 8.704], [0.0, 5.593, 8.704], [-5.794, 3.37, 8.704], [-2.897, 3.37, 8.704], [0.0, 3.37, 8.704], [-5.794, 0.358, 8.704], [-2.897, 0.358, 8.704], [0.0, 0.358, 8.704], [-5.794, 1.864, 10.409], [-2.898, 1.863, 10.407], [0.001, 1.864, 10.406], [-5.786, 4.087, 10.38], [-2.903, 4.085, 10.381], [0.005, 4.088, 10.381], [-5.789, 7.1, 10.381], [-2.904, 7.098, 10.38], [-0.006, 7.096, 10.381], [-4.345, 5.592, 11.224], [-1.458, 5.59, 11.206], [1.457, 5.593, 11.205], [-4.345, 3.365, 11.23], [-1.449, 3.365, 11.206], [-7.232, 3.374, 11.222], [-4.356, 0.352, 11.226], [-1.45, 0.36, 11.206], [-7.243, 0.363, 11.227], [-4.359, 1.847, 12.904], [-1.453, 1.859, 12.88], [-7.225, 1.881, 12.896], [-4.345, 4.075, 12.906], [-1.433, 4.082, 12.872], [1.501, 4.095, 12.896], [-4.342, 7.112, 12.903], [-1.498, 7.087, 12.9], [1.425, 7.094, 12.873], [-5.8, 5.643, 13.709], [-2.891, 5.548, 13.715], [-0.001, 5.58, 13.655], [-5.751, 3.366, 13.804], [-2.885, 3.349, 13.688], [0.022, 3.361, 13.642], [-5.836, 0.371, 13.812], [-2.922, 0.352, 13.657], [-0.011, 0.378, 13.67], [0.579, 11.02, 15.706], [3.163, 10.218, 15.63], [-2.892, 9.35, 15.388], [-0.233, 8.514, 15.608], [2.348, 7.697, 15.694], [-3.809, 6.864, 15.777], [-1.252, 6.025, 15.828], [4.185, 12.699, 15.837], [-1.957, 11.845, 15.778], [-0.158, 12.658, 17.65], [2.438, 11.821, 17.659], [5.007, 10.974, 17.616], [-1.113, 10.177, 17.638], [1.464, 9.359, 17.588], [4.042, 8.543, 17.631], [-2.079, 7.748, 17.613], [0.486, 6.902, 17.658], [3.087, 6.064, 17.649], [0.659, 11.017, 19.576], [3.234, 10.189, 19.576], [-2.882, 9.36, 19.576], [-0.307, 8.532, 19.576], [2.269, 7.703, 19.576], [-3.848, 6.875, 19.576], [-1.272, 6.046, 19.576], [4.2, 12.674, 19.576], [-1.916, 11.846, 19.576], [-0.146, 12.674, 21.494], [2.43, 11.846, 21.494], [5.005, 11.017, 21.494], [-1.112, 10.189, 21.494], [1.464, 9.36, 21.494], [4.039, 8.532, 21.494], [-2.077, 7.703, 21.494], [0.498, 6.875, 21.494], [3.073, 6.046, 21.494]]}, "notes_on_the_results": {"warnings": ["The ceramic's highest atom, from which the height is taken, is one B that stands 0.22 Å higher than the top of the bare face. It needn't have risen alone."]}, "run_times": ["search of a film's placings with PET-MAD (108 atoms): 57 s on 16 vCPUs (Intel Xeon).", "r²SCAN+rVV10 relaxation of a slab, 5 runs (36 to 108 atoms): 25 to 221 s each on 16 vCPUs (AMD EPYC)."]}